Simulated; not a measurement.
{"formula": "AgFeO2", "space_group": "R-3m", "property": "magnetic ordering temperature, exchange couplings and magnons", "method": {"name": "r²SCAN+U (U = 2.5 eV on Fe) fit to collinear orders' energies, with a classical Monte Carlo", "program": "The DFT code and UppASD 6.0.2", "known_error": "On oxides and fluorides with a U it was mostly too low, and came within a quarter of the measured ordering temperature for 7 of 9 in our first test but only 1 of 11 in a second, where it gave 0.1 to 2 times the measured one, and it was far too high for a ferromagnetic iodide."}, "notes": ["These values belong to the calculated collinear order, which may well not be the real one, and another order would have others.", "The couplings are from the energies of collinear orders, with the relaxed crystal held. 16 runs were made, in cells of up to 16 atoms. The k-meshes have 48 to 135 points. The order's distortion, which is averaged out of the structure, is left out of these runs too. It lowers the calculated order, so the model can understate that order's stability and its ordering temperature.", "The Curie–Weiss temperature is much rougher than an ordering temperature, and can have the wrong sign where couplings compete.", "A coupling's neighbours are the number of such pairs that an atom of its first site has, on average.", "With the same couplings, quantum spins S would have mean-field and Curie–Weiss temperatures (S + 1)/S times as large as these classical ones.", "With a U the couplings and magnons may still be too strong. Classical spins order too low, which can hide that in the temperature.", "The remaining notes are on the crystal's structure and ground state.", "In our tests on oxides, the gap in r²SCAN with a U missed measured ones by 0.5 eV on average, and was about as often too wide as too narrow.", "r²SCAN+U can choose the wrong magnetic order, or give one to a crystal that really has none."], "caution": "Some of these results are doubtful; see the notes after them.", "structure": {"cell": {"a": 3.043, "c": 18.672}, "sites": [["Ag", "3a", 0, 0, 0], ["Fe", "3b", 0, 0, 0.5], ["O", "6c", 0, 0, 0.1118]], "relaxed_in": "r²SCAN+U (U = 2.5 eV on Fe)", "starting_structure": "a measured one from the Crystallography Open Database"}, "values": {"neel_temperature_K": null, "mean_field_temperature_K": null, "curie_weiss_temperature_K": -56, "model_keeps_the_order": null, "magnon_bandwidth_meV": null, "mean_spins_with_what_they_induce_μB": {"Fe": 5.0}, "chief_couplings": [{"pair": "Fe–Fe", "distance_Å": 3.04, "neighbours": 6, "spins": "33% opposed", "J_meV": 0.93}, {"pair": "Fe–Fe", "distance_Å": 5.27, "neighbours": 6, "spins": "67% opposed", "J_meV": -0.78}, {"pair": "Fe–Fe", "distance_Å": 6.09, "neighbours": 6, "spins": "67% opposed", "J_meV": -1.92}, {"pair": "Fe–Fe", "distance_Å": 6.47, "neighbours": 6, "spins": "83% opposed", "J_meV": -0.63}]}, "measured": ["The measured magnetic order is antiferromagnetic, an incommensurate elliptical cycloid, by neutron diffraction, at low temperature (Terada, Hamon, 2013).", "The measured Néel temperature is 15 K, by neutron diffraction (Terada, Hamon, 2013).", "The measured Weiss temperature is −139 K, from the magnetic susceptibility, on a polycrystal (Sobolev et al., arXiv:1612.08926, 2016).", "A real order can be non-collinear, or repeat over a longer distance than any of the few arrangements that are calculated.", "A measured Weiss temperature is the intercept of a fit, and depends on the range that is fitted and on the crystal field as well as on the exchange.", "Measured: Curie-Weiss temperature -139 K (from the magnetic susceptibility, on a polycrystal)."], "ground_state": {"method": "r²SCAN+U", "program": "dft", "energy_above_hull_meV_per_atom": 0, "magnetic_order": "antiferromagnetic"}, "notes_on_the_results": {"notes": ["They are fitted to E = −Σ J e·e over pairs of unit vectors, so a positive J favours parallel spins. There are 5 couplings, out to 7.1 Å, which take in those of longer bonds. Of the couplings, 1 is too small to tell from none, and taken as none. The fit misses the energies by 0.60 meV per spin, where those energies span 12 meV per spin. So large a misfit could hide weak couplings that matter, so the results are rough.", "All of one atom's couplings add up to: Fe +9.76 meV. In such a sum each counts as positive where it favours this order. In the model, parallel spins lie 12 meV per spin above this order, with the structure held.", "Cooled in UppASD, the model ends in a spiral or canted state, 0.73 meV per spin below this order. That gain is 13.0% of the cooled state's energy. In that state the Fe–Fe pairs at 6.09 Å that are parallel in this order have a mean cosine of −0.22, and the Fe–Fe pairs at 6.09 Å that are opposed in this order have a mean cosine of −0.60. The gain is under twice what the fit misses its own energies by, so it doesn't show which state is really lower.", "In a classical Monte Carlo (UppASD) the cooled state orders at 25 K, against 43 K in mean field. Since that state isn't the collinear order that was calculated, neither of its temperatures is given as a value.", "The remaining notes are on the crystal's structure and ground state.", "In its magnetic order, a distortion strains the crystal by up to 0.2%, which is averaged out in the structure that is given."]}, "run_times": {"this_property": ["r²SCAN+U single point, 16 runs (spin-polarised): from 6 s (8 atoms, 121 k-points) to 16 s (16 atoms, 48 k-points) on 4 vCPUs (AMD EPYC), summing to 3.1 min.", "UppASD, classical Heisenberg Monte Carlo temperature scan with the model's ground state (4 spins and 48 couplings per cell, supercells of some thousands of spins): 63 s on 16 vCPUs (AMD EPYC).", "Together these used 29 vCPU-minutes."]}}